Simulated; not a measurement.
{"what": "the S 2p XPS line, atom by atom", "series": ["the S 2p line in this stack, by the atom's bonds and depth, with typical atoms of the commonest and the most unlike bondings", "the core lines of amorphous HfO₂ on monolayer MoS₂ and of stacks of the same bonding, by the sheet's metal", "the S 2p line of S in each bonding at an interface, from that of the monolayer MoS₂ there, by the stack"], "stack": "amorphous HfO₂ on monolayer MoS₂", "model": "The clean cell has 198 atoms and is 12.7 × 11.0 Å in the plane. It repeats 6 Å of monolayer MoS₂ and 13 Å of amorphous HfO₂, with no vacuum. The periodic stack alternates unstrained monolayer MoS₂ with amorphous HfO₂, whose outermost O atoms are 11 Å apart, across van der Waals gaps. One S atom has a weak bond of 2.9 Å to an exposed Hf. The oxide's faces have 2.9 hydroxyl groups per nm². The oxide was melted and quenched alone, between flat walls, on the learned potential NEP89, and then annealed on the learned potential PET-MAD, while a restraint kept the film from polarising along the normal. This one was chosen from 8 that r²SCAN+rVV10 relaxed, by their energies, gaps, built-in fields and odd coordinations. r²SCAN+rVV10 aged it by keeping whichever of 252 local disturbances lowered it without ordering the glass further, and relaxed its atoms and its period. It is one model of many possible local structures.", "method": "XPS binding energies by ΔSCF in VASP 6.6.1, with plane waves to 420 eV and PAW potentials, in the screened hybrid HSE06, the meta-GGA r²SCAN and the GGA PBEsol, each self-consistent. A binding energy is the total energy with one core electron taken from one atom, less the ground state's, with the atoms held. The valence electrons relax about the hole. The hole is spherical and has no spin, and the other core electrons are frozen, so there are no multiplets, spin–orbit splittings, satellites or widths. The structures were relaxed beforehand in our DFT code's HSE06 with D3(BJ). The runs have the one k-point (¼, ¼, ¼). The electron leaves the cell, and the hole's periodic images are removed by this study's own solution of Komsa and Pasquarello's model, with the layers' calculated optical permittivities. That leaves a lone hole at its nearest interface, with the thick layer on each side going on for ever, and with any layer of under 8.5 Å between them as it is. No layer has free carriers. That model has 0.9 Å of vacuum on each side of the monolayer, which best fitted the calculated potential about holes in such stacks. The PAW files are H, Hf_sv_GW, Mo_sv, O and S_GW. VASP's warning from BRMIX comes once, as a charged cell's run starts from neutral atoms' densities, and is harmless there. Where mixing didn't settle, a run went on by direct minimisation, and any error from FEXCP is that first try's.", "known_errors": "Against measurements, this study's HSE06 values (r²SCAN's at metals) were off on average by 0.32 eV (28.4%) in 55 shifts of atoms at interfaces or defects (with the right sign in 50 of the 51 of 0.3 eV or more), 0.33 eV (12.1%) in 16 shifts between layers (with the right sign in 16 of the 16 of 0.3 eV or more) and 0.42 eV (42% of a typical shift of 1 eV) in 38 lines counted from another element's or from a metal's Fermi level. Our marks are 25% with nine right signs in ten for each of the first two groups, and 0.5 eV for the third. By those, the first misses. Without GeO₂'s values, whose miss led us to change Ge's PAW file, the first group was 0.29 eV (26.6%) off, and the first misses. 49 more measured values have no calculated one. A measured peak's assignment to a bonding is itself often inferred, and some were measured on another shell, as Ga's and Ge's 3d. As a test of the frozen core, HSE06's shifts between gas molecules were set against all-electron ΔSCF in PySCF: S 2p was, on average over 2 shifts, 0.52 eV (7%) too large. In r²SCAN, a cell of twice the area moved six shifts in three clean stacks by up to 0.04 eV (4% of a shift of 1 eV), and a 4 × 4 mesh of k-points by up to 0.01. A shift between two layers includes this model's interface dipole. Its error can only be judged from the band offsets, which have the functional's own error too.", "conventions": "A shift is positive where the binding energy is higher, and counts from a layer's mean line in the clean stack: S 2p from that of the monolayer MoS₂. A mean line is that of the layer's regular inner atoms, with their mean initial state and the mean screening of up to three of them. A shift's initial-state part is that of the core's Kohn–Sham level in the ground state, and its final-state part is the rest, which comes from how the hole is screened. Each binding energy is calculated as a difference from the same line in a gas, and put on an absolute scale by the measured S 2p₃/₂ at 170.2 eV in H₂S (as given in Jolly, Lawrence Berkeley Laboratory report LBL-2565, 1974). A shift uses no measured value. The valence edge of monolayer MoS₂ is the lone sheet's, at the layer's middle in the clean stack, in each functional's own bands, and a crystal's includes spin–orbit coupling. Its distance from this cell's last filled level is our DFT code's, with r²SCAN's for PBEsol. A measurement from the Fermi level is higher by that level's height over the edge. An IAO charge is an atom's charge in our DFT code's intrinsic atomic orbitals, in HSE06, without the hole. Atoms keep their numbers in the clean stack. A depth counts from the plane that divides two layers, which an interface's own atoms can lie on either side of. Interface 1 is monolayer MoS₂ under amorphous HfO₂. Interface 2 is monolayer MoS₂ over amorphous HfO₂.", "mean_lines": [{"line": "S 2p", "layer": "monolayer MoS₂", "inner_atoms": 31, "of_which_a_hole_counts_in_the_mean": 1, "shift_eV": "the zero", "S 2p₃/₂ binding energy from the valence edge of monolayer MoS₂, eV": {"HSE06": 160.77, "r²SCAN": 160.97, "PBEsol": 161.27}, "standard_deviation_of_their_initial_state_shifts_in_PBEsol_eV": 0.06, "slope_of_the_layer's_initial_state_shifts_along_z_in_PBEsol_eV_per_nm": -0.06, "part of the line that is screening by the other layers, in the continuum model, eV": 0.13}], "atoms_with_a_hole": [{"atom": "S30", "place": "1.5 Å into the monolayer MoS₂ from interface 1", "bonds_angstrom": {"Mo29": 2.385, "Mo41": 2.395, "Mo1": 2.406, "Hf70": 2.925}, "iao_charge": -0.22, "S 2p shift, eV": {"HSE06": 0.32, "r²SCAN": 0.31, "PBEsol": 0.31}, "parts_of_PBEsol's_shift_eV": {"initial_state": 0.3, "final_state": 0.01}}, {"atom": "S25", "place": "1.6 Å into the monolayer MoS₂ from interface 2", "bonds_angstrom": {"Mo23": 2.378, "Mo38": 2.381, "Mo35": 2.388}, "bond_angles_degrees": [83, 84, 84], "iao_charge": -0.2, "S 2p shift, eV": {"HSE06": 0.0, "r²SCAN": 0.0, "PBEsol": 0.01}, "parts_of_PBEsol's_shift_eV": {"initial_state": 0.01, "final_state": 0.0}}], "agreement_of_the_functionals_on_those_shifts": {"margin": 0.1, "all methods": {"on_each_atom's_sign": {"agree": 1, "disagree": 0, "too_close_to_tell": 1}, "on_each_pair's_order": {"agree": 1, "disagree": 0}}, "r²SCAN against HSE06": {"on_each_atom's_sign": {"agree": 1, "disagree": 0, "too_close_to_tell": 1}, "on_each_pair's_order": {"agree": 1, "disagree": 0}, "mean_difference": -0.005, "mean_absolute_difference_as_percent_of_the_mean_size": 3.1, "mean_absolute_difference_in_changes_between_atoms_as_percent_of_their_mean_size": 3.1}, "PBEsol against HSE06": {"on_each_atom's_sign": {"agree": 1, "disagree": 0, "too_close_to_tell": 1}, "on_each_pair's_order": {"agree": 1, "disagree": 0}, "mean_difference": 0.0, "mean_absolute_difference_as_percent_of_the_mean_size": 6.3, "mean_absolute_difference_in_changes_between_atoms_as_percent_of_their_mean_size": 6.3}}, "PBEsol's initial-state shifts of all the S atoms, with no hole": [{"layer": "monolayer MoS₂", "bonded_to": "three Mo and one Hf", "atoms": 1, "mean_eV": 0.3}, {"layer": "monolayer MoS₂", "bonded_to": "three Mo", "atoms": 31, "mean_eV": 0.0, "range_eV": [-0.09, 0.13]}], "median minutes for one hole on 32 CPUs, with each functional starting from the last one's orbitals": {"PBEsol": 4.3, "r²SCAN": 4.7, "HSE06": 35.6}, "run_times": ["single points of the ground state in VASP, in PBEsol, then r²SCAN, then HSE06 (198 atoms): 3,165 s on 32 vCPUs (AMD EPYC).", "single points with a core hole in VASP, in PBEsol, then r²SCAN, then HSE06, 2 runs (198 atoms): 2,322 to 3,035 s each on 32 vCPUs (AMD EPYC, Intel Xeon)."]}